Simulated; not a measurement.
{"formula": "Bi3PS3", "space_group": "P2_1/m", "property": "refractive index and optical absorption", "method": {"name": "r²SCAN with spin–orbit coupling, by independent particles, with the shift that would give HSE06's gap without the coupling, and without excitons, local fields or phonons", "program": "dft"}, "notes": ["Optical spectrum by independent particles, in the DFT code with r²SCAN and spin–orbit coupling, on the structure that r²SCAN+rVV10 relaxed, without excitons, local fields or phonons. Each transition is smeared by 0.1 eV, which limits how well an onset is placed.", "The remaining notes are on the crystal's structure and ground state.", "Without spin–orbit coupling, the gap in r²SCAN+rVV10 of a compound of Pb, Bi or Po can be far wider than the real one, as it is in PbTe and Bi₂Te₃.", "With spin–orbit coupling a gap in r²SCAN+rVV10 is usually too narrow, so it needn't be nearer the real one than the gap without."], "caution": "Some of these results are doubtful; see the notes after them.", "structure": {"cell": {"a": 8.073, "b": 4.076, "c": 11.437, "beta": 99.78}, "sites": [["Bi", "2e", 0.0944, 0.25, 0.3549], ["Bi", "2e", 0.2275, 0.25, 0.8982], ["Bi", "2e", 0.5968, 0.25, 0.3552], ["P", "2e", 0.1687, 0.25, 0.6498], ["S", "2e", 0.0255, 0.25, 0.1279], ["S", "2e", 0.5409, 0.25, 0.124], ["S", "2e", 0.6688, 0.25, 0.6258]], "relaxed_in": "r²SCAN+rVV10", "starting_structure": "a calculated one from the Alexandria database"}, "values": {"refractive_index_at_589_nm": null, "onset_of_direct_absorption_at_1_per_μm_eV": null}, "ground_state": {"method": "r²SCAN+rVV10", "program": "dft", "energy_above_hull_meV_per_atom": 71, "magnetic_order": "none"}, "notes_on_the_results": {"notes": ["Since the unshifted direct gap with the coupling is so narrow, none of the figures in these notes is given as a value.", "Every transition is moved up by 0.15 eV, which without the coupling would make the least direct gap 0.84 eV, as in HSE06. The coupling narrows r²SCAN's least direct gap by 0.67 eV, to 0.02 eV, which the shift makes 0.17 eV. It narrows r²SCAN's band gap by 0.66 eV, and the same change turns the 0.82 eV in HSE06 into 0.16 eV.", "Averaged over polarisations, absorption reaches 1 per μm (10⁴ cm⁻¹) at 0.19 eV, which is 0.03 eV above the band gap of 0.16 eV, and 10 per μm at 0.83 eV. At 589 nm (2.10 eV) it is 67 per μm.", "Some polarisation reaches 1 per μm at 0.17 eV, and at 0.61 eV all of them do, a spread of 0.44 eV. The first polarisation lies along b and the last perpendicular to the ab plane, 90° apart.", "Up to 7 eV, the mean ε₂ has a peak of 28 at 1.9 eV.", "With the ions held, the mean permittivity is 37.20 in the static limit, for a long-wave index of 6.10 and a birefringence of 3.606. At 589 nm the mean refractive index is 4.06 (3.94 along b, 4.28 perpendicular to the bc plane and 4.25 along c), with a birefringence of 0.341. That photon's energy lies above the direct gap, so the index there is the real part of a complex one, and can change fast with the wavelength. The mean index doesn't rise from 656 nm to 486, where it is 4.74 and 3.09, so it has no Abbe number.", "Sunlight (AM1.5G) offers 69.0 mA/cm² above the band gap of 0.16 eV, of which a film 500 nm thick on a mirror, with no reflection at its front, absorbs 68.9. With only the radiative loss of a perfect absorber with that gap, the film's efficiency would be 0.8%.", "Without the coupling, by the same functional and shift, absorption would reach 1 per μm at 1.00 eV, which is 0.18 eV above its band gap of 0.82 eV; the spread between polarisations would be 0.40 eV; at 589 nm the absorption would be 66 per μm and the index 4.97; the film's efficiency would be 24.5%.", "Local fields would lower the index and the absorption most for light polarised perpendicular to its layers. The shift exceeds the unshifted direct gap with the coupling, so the strength of the absorption near the edge is uncertain. With the coupling the unshifted direct gap is under 0.15 eV. In this sum one k-point at so narrow a gap stands for its whole cell of the mesh, or is missed, so the absorption near the edge and the permittivity can be out several times over.", "The remaining notes are on the crystal's structure and ground state.", "The crystal's relaxation moved far from the starting structure."], "on_the_method": {"known_error": "Our tests don't cover a spectrum that fails its checks."}}, "run_times": {"this_property": ["r²SCAN single point, 2 runs (14 atoms): 10 s (24 k-points) and 16 s (100 k-points) on 4 vCPUs (AMD EPYC).", "r²SCAN single point with band energies, 3 runs (14 atoms, 60 k-points): from 9 s (bands at 52 k-points) to 17 s (bands at 136 k-points) on 16 vCPUs (AMD EPYC), summing to 36 s.", "r²SCAN single point with band energies (14 atoms, 60 k-points, bands at 11 k-points): 18 s on 4 vCPUs (AMD EPYC).", "HSE06 single point with band energies (14 atoms, 48 k-points, bands at 8 k-points): 42 s on 16 vCPUs (AMD EPYC).", "r²SCAN+SOC single point with band energies (14 atoms, 48 k-points, with a search for the band edges over many further k-points): 28 s on 16 vCPUs (AMD EPYC).", "r²SCAN+SOC ground state and band symmetries (14 atoms, 96 k-points): 2.2 min on 16 vCPUs (AMD EPYC).", "r²SCAN+SOC single point with independent-particle optics (14 atoms, 108 k-points, 864-point k-mesh for the optics, 134 empty bands): 26 min on 32 vCPUs (AMD EPYC).", "r²SCAN single point with independent-particle optics (14 atoms, 108 k-points, 864-point k-mesh for the optics, 67 empty bands): 2.9 min on 16 vCPUs (AMD EPYC).", "r²SCAN single point with independent-particle optics (14 atoms, 96 k-points, 67 empty bands): 41 min on 4 vCPUs (AMD EPYC).", "Together these used 18 vCPU-hours."]}}